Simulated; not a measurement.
{"formula": "Zr5Rh4Zn", "space_group": "P4/mmm", "property": "electric field gradients and quadrupole couplings", "method": {"name": "r²SCAN", "program": "dft", "known_error": "In our tests on 74 crystals, 83 quadrupole couplings of various elements lay typically 10% from the measured ones, and within 25% four times in five, though small ones can be far off."}, "notes": ["The gradients are for atoms at rest. Vzz is the tensor's principal value of largest size. A coupling is the size of eQVzz/h, for the isotope's tabulated quadrupole moment Q (Stone, IAEA, INDC(NDS)-0833, 2021). A site's number counts its element's sites in the structure's order."], "caution": "Some of these results are doubtful; see the notes after them.", "values": {"sites": {"Zr1": {"Vzz_1e21_V_per_m2": 2.15, "asymmetry": 0.0, "isotope": "91Zr", "quadrupole_coupling_size_MHz": 9.14, "highest_NQR_line_MHz": 2.74}, "Zr2": {"Vzz_1e21_V_per_m2": 1.92, "asymmetry": 0.0, "isotope": "91Zr", "quadrupole_coupling_size_MHz": 8.18, "highest_NQR_line_MHz": 2.45}, "Zr3": {"Vzz_1e21_V_per_m2": null}, "Rh1": {"Vzz_1e21_V_per_m2": -2.44, "asymmetry": 0.0}, "Rh2": {"Vzz_1e21_V_per_m2": -3.73, "asymmetry": 0.0}, "Zn": {"Vzz_1e21_V_per_m2": 2.19, "asymmetry": 0.0, "Vzz_axis": "along c (towards a neighbouring Rh)", "isotope": "67Zn", "quadrupole_coupling_size_MHz": 6.47, "highest_NQR_line_MHz": 1.94}}}, "structure": {"cell": {"a": 3.347, "c": 15.871}, "sites": [["Zr", "1a", 0, 0, 0], ["Zr", "2g", 0, 0, 0.1992], ["Zr", "2g", 0, 0, 0.397], ["Rh", "2h", 0.5, 0.5, 0.099], ["Rh", "2h", 0.5, 0.5, 0.2981], ["Zn", "1d", 0.5, 0.5, 0.5]], "relaxed_in": "r²SCAN", "starting_structure": "a calculated one from the Alexandria database"}, "ground_state": {"method": "r²SCAN", "program": "dft", "energy_above_hull_meV_per_atom": 60, "magnetic_order": "none"}, "notes_on_the_results": {"notes": ["In 10²¹ V/m², Vzz comes out as −0.03 (asymmetry 0.00) at Zr3. That isn't given as a value, since it changes much with the k-points.", "At Zr1, Zr2, Rh1 and Rh2, a coarser mesh of k-points may change the gradient by up to a quarter, or by 0.04 × 10²¹ V/m² where it is small."]}, "run_times": {"this_property": ["r²SCAN single point with electric field gradients (10 atoms, 2,312 k-points): 19 s on 16 vCPUs (AMD EPYC).", "r²SCAN single point with electric field gradients (10 atoms, 1,024 k-points): 32 s on 4 vCPUs (AMD EPYC).", "Together these used 7.2 vCPU-minutes."]}}